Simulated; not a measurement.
{"formula": "Pt3CuSn", "space_group": "C2/c", "property": "relaxed structure and formation energy", "method": {"name": "r²SCAN", "program": "our DFT code", "known_error": "On alloys and other crystals with few anions or none in our tests, it missed measured formation enthalpies by 0.05 eV per atom and volumes by 1.5% on average. Its competing phases and elements may have used any of our builds. Put on one zero, their energies agreed within 0.13 meV per atom in nine of ten, but about one magnetic run in fifty ended in another state."}, "notes": ["A learned potential took the relaxation's first steps, and DFT finished it. No distortion of lower symmetry was looked for, except any that an order of spins or orbitals brings, so the crystal may be unstable against one.", "The values with spin–orbit coupling rest on a further run, with no atom moved. All the others leave it out. In our tests on six compounds, our DFT code and VASP differed by 0.01 eV per atom on average in the coupling's effect on the formation energy.", "The hull is built from a list of measured and predicted phases of these elements, in the same method. Most of those were relaxed by a learned potential and then loosely by DFT, which in a few left the potential's cell as it was.", "In our tests the cohesive energies of 22 transition metals missed by 0.4 eV per atom on average, and a compound carries its elements' errors in proportion.", "The states at the Fermi level are averaged over about 0.1 eV.", "A label such as Pt1 counts that element's sites, in the structure's order.", "The formation energy is relative to fcc Pt, fcc Cu and grey Sn.", "Our list of phases has no other structure of this formula, so none was compared.", "r²SCAN puts grey tin, the reference for Sn, about 0.1 eV per atom too far below white tin, the metal (against the real difference in Mehl et al., arXiv:2010.07168). So a metal's formation energy can be about 0.1 eV too high for each Sn atom, as our fit to measured intermetallics also finds, with a wide scatter. That changes its energy above the hull only where elemental Sn is a competing phase."], "values": {"formation_energy_eV_per_atom": -0.301, "energy_above_hull_meV_per_atom": 56, "cohesive_energy_eV_per_atom": 5.14, "band_gap_eV": 0.0, "states_at_fermi_level_per_eV_per_atom": 0.39, "unenhanced_sommerfeld_coefficient_mJ_per_K2_per_mol_of_atoms": 0.91, "density_g_per_cm3": 16.38, "volume_Å3_per_atom": 15.56, "magnetic_order": "none", "formation_energy_with_spin_orbit_eV_per_atom": -0.266, "band_gap_with_spin_orbit_eV": 0.0, "states_at_fermi_level_with_spin_orbit_per_eV_per_atom": 0.38, "dimensions_of_bonding": 3, "is_polar": false, "nearest_neighbours_Å": {"Pt–Cu": 2.64, "Pt–Sn": 2.7}, "neighbours": {"Pt1": "3 Cu (2 at 2.67 and 1 at 3.00 Å), 2 Sn at 2.71 Å and 7 Pt at 2.83 to 2.95 Å [cuboctahedron]", "Pt2": "4 Sn (2 at 2.75 and 2 at 2.77 Å), 4 Cu at 2.81 Å and 4 Pt (2 at 2.83, 1 at 2.92 and 1 at 2.95 Å) [cuboctahedron]", "Pt3": "2 Cu at 2.64 Å, 3 Sn (2 at 2.70 and 1 at 3.13 Å) and 7 Pt at 2.83 to 2.92 Å [cuboctahedron]", "Cu": "9 Pt at 2.64 to 3.00 Å and 3 Sn (2 at 2.83 and 1 at 3.12 Å) [cuboctahedron]", "Sn": "9 Pt (8 at 2.70 to 2.77 and 1 at 3.13 Å) and 3 Cu (2 at 2.83 and 1 at 3.12 Å) [cuboctahedron]"}, "lowest_mixture_of_other_formulas": [{"formula": "Pt4Cu3Sn", "space_group": "I4/mmm", "share_of_atoms": 0.533, "formation_energy_eV_per_atom": -0.301, "structure_is_from": "Alexandria"}, {"formula": "Pt3Sn", "space_group": "Pm-3m", "share_of_atoms": 0.4, "formation_energy_eV_per_atom": -0.393, "structure_is_from": "the Materials Project"}, {"formula": "PtSn", "space_group": "P6_3/mmc", "share_of_atoms": 0.067, "formation_energy_eV_per_atom": -0.607, "structure_is_from": "the Materials Project"}], "energy_above_that_mixture_meV_per_atom": 56}, "structure": {"cell": {"a": 4.602, "b": 15.121, "c": 4.617, "beta": 104.39}, "sites": [["Pt", "4e", 0, 0.0546, 0.25], ["Pt", "4e", 0, 0.2496, 0.25], ["Pt", "4e", 0, 0.4425, 0.25], ["Cu", "4e", 0, 0.8562, 0.25], ["Sn", "4e", 0, 0.6496, 0.25]], "relaxed_in": "r²SCAN", "before_relaxation": {"source": "a calculated one from the Alexandria database", "space_group": "C2/c", "cell": {"a": 4.672, "b": 15.176, "c": 4.677, "beta": 104.96}, "sites": [["Pt", "4e", 0, 0.054, 0.25], ["Pt", "4e", 0, 0.2493, 0.25], ["Pt", "4e", 0, 0.4428, 0.25], ["Cu", "4e", 0, 0.8567, 0.25], ["Sn", "4e", 0, 0.6497, 0.25]]}}, "notes_on_the_results": {"notes": ["No lower state came from starting with parallel spins."]}, "run_times": {"relaxation_and_ground_state": ["The learned potential PET-MAD, first guess at the structure, which DFT may not use (10 atoms): 14 s on 4 vCPUs (AMD EPYC).", "Our DFT code, r²SCAN single point, 2 runs (10 atoms): 11 s (60 k-points, spin-polarised) and 17 s (240 k-points, light settings) on 4 vCPUs.", "Our DFT code, r²SCAN single point, 3 runs (10 atoms): from 9 s (240 k-points, spin-polarised, light settings) to 30 s (675 k-points) on 16 vCPUs, summing to 48 s.", "Our DFT code, r²SCAN relaxation, 2 runs (10 atoms): 13 s (240 k-points, 6 steps) and 37 s (675 k-points, 4 steps) on 16 vCPUs (AMD EPYC).", "Our DFT code, r²SCAN single point with band energies (10 atoms, 280 k-points, bands at 440 k-points): 28 s on 16 vCPUs (Intel Xeon).", "Our DFT code, r²SCAN single point with density of states (10 atoms, 135 k-points, 1,080-point k-mesh for the density of states): 10 s on 16 vCPUs (AMD EPYC).", "Our DFT code, r²SCAN+SOC single point with density of states (10 atoms, 135 k-points, 1,080-point k-mesh for the density of states): 50 s on 16 vCPUs (AMD EPYC).", "Together these used 52 vCPU-minutes."]}}